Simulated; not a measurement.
{"formula": "CaLa2GeO6", "space_group": "R-3", "property": "dielectric response", "method": {"name": "r²SCAN perturbation theory, at 0 K", "program": "dft", "known_error": "In our tests against measurements, in r²SCAN, electronic permittivities of main-group and closed-shell compounds were typically 4% too high (65 crystals), and static ones from 20 to 40 were 16% off (20, mostly measured at room temperature)."}, "notes": ["The indices and the reflectance, at normal incidence, hold well below the gap and above the vibrations, and the polarisability is by Clausius and Mossotti's relation. A single permittivity is a mean over directions, and the single index and the reflectance follow from the mean electronic permittivity. The principal indices are listed lowest first, and the birefringence is their spread.", "Tensors have x along a and y in the plane of a and b, and a Born tensor is that of the atom at its site's listed position, with a row for each direction of the field.", "The listed frequencies are harmonic, at Γ and transverse, with each degenerate set given once. Stability away from Γ wasn't calculated.", "The remaining notes are on the crystal's structure and ground state.", "The gap in r²SCAN is typically 20 to 30% too narrow, by our tests."], "values": {"static_permittivity": 26.1, "electronic_permittivity": 4.33, "ionic_permittivity": 21.7, "refractive_index": 2.08, "principal_refractive_indices": [2.035, 2.103, 2.103], "birefringence": 0.068, "reflectance_below_the_gap": 0.123, "electronic_polarisability_Å3_per_formula_unit": 16.5, "static_permittivity_tensor": [[20.5, 0, 0], [0, 20.5, 0], [0, 0, 37.2]], "electronic_permittivity_tensor": [[4.42, 0, 0], [0, 4.42, 0], [0, 0, 4.14]], "born_charges_e": [{"site": "Ca", "mean": 2.48, "tensor": [[2.64, 0.01, 0], [-0.01, 2.64, 0], [0, 0, 2.16]]}, {"site": "La", "mean": 4.15, "tensor": [[4.38, 0.06, 0], [-0.06, 4.38, 0], [0, 0, 3.69]]}, {"site": "Ge", "mean": 4.04, "tensor": [[3.98, -0.41, 0], [0.41, 3.98, 0], [0, 0, 4.17]]}, {"site": "O", "mean": -2.47, "tensor": [[-2.28, 0, 0.1], [-0.09, -2.84, 0.15], [0.08, 0.22, -2.28]]}], "infrared_active_frequencies_cm-1": [113, 157, 259, 270, 313, 341, 370, 425, 567, 587], "permittivity_that_each_adds": [9.42, 5.83, 0.38, 0.74, 0.98, 0.48, 3.34, 0.21, 0.15, 0.21], "other_optical_frequencies_cm-1": [87, 106, 184, 321, 393, 441, 486, 689], "highest_polar_longitudinal_frequency_cm-1": 663}, "structure": {"cell": {"a": 5.782, "c": 13.588}, "sites": [["Ca", "3a", 0, 0, 0], ["La", "6c", 0, 0, 0.2573], ["Ge", "3b", 0, 0, 0.5], ["O", "18f", 0.039, 0.4316, 0.2473]], "relaxed_in": "r²SCAN", "starting_structure": "a calculated one from the Alexandria database"}, "ground_state": {"method": "r²SCAN", "program": "dft", "energy_above_hull_meV_per_atom": 58, "magnetic_order": "none"}, "notes_on_the_results": {"notes": ["Of the 21.7 that the ions add to the mean permittivity, 9.42 comes from the vibration at 113 cm⁻¹ (kinetic energy 47% O, 39% La and 10% Ge), 5.83 from that at 157 cm⁻¹ (41% O, 34% La and 20% Ge) and 3.34 from that at 370 cm⁻¹ (55% O and 42% Ge). The polar vibrations' mean frequency, weighted by what each adds and taken over inverse squares, is 145 cm⁻¹.", "The lowest optical vibration's kinetic energy is 63% O and 37% La, and the highest one's 100% O.", "The structure's symmetry forbids piezoelectricity."]}, "run_times": {"this_property": ["r²SCAN DFPT Γ-point phonons, permittivity and Born charges with their ground state (10 atoms, 4×4×4 k-mesh, further k-points of its own for the field's response): 22 s on 16 vCPUs (Intel Xeon)."]}}